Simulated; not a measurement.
{"formula": "ZrPd5Au6", "space_group": "Cmmm", "property": "Bader charges", "method": {"name": "r²SCAN, with Bader's analysis of the density", "program": "our DFT code", "known_error": "In our tests on over 100 crystals, our DFT code's and VASP's mean charges of an element differed by 0.01 e in the median, and by about 0.3 e at most, in perchlorates, where our DFT code's match a calculation with all the electrons."}, "notes": ["Sites are numbered by element in the order of the structure's list, and are given only where an element's atoms differ by 0.05 e or more.", "A Bader charge is not an oxidation state: in a salt it's usually smaller, and in an alloy it also counts how the atoms share the space.", "Our own script averages the atoms' charges, and gives any maximum of the density on a bond between two like atoms of a non-metal or metalloid to those atoms.", "Electrons between the atoms, as in an electride, count as an atom's unless the density has a maximum there.", "The values leave out spin–orbit coupling."], "structure": {"cell": {"a": 4.034, "b": 12.19, "c": 8.083}, "sites": [["Zr", "2a", 0, 0, 0], ["Pd", "2d", 0, 0, 0.5], ["Pd", "4i", 0, 0.3394, 0], ["Pd", "4j", 0, 0.3344, 0.5], ["Au", "4l", 0, 0.5, 0.255], ["Au", "8n", 0, 0.1679, 0.2528]], "relaxed_in": "r²SCAN", "starting_structure": "a calculated one from the Alexandria database"}, "values": {"mean_charges_e": {"Zr": 1.92, "Pd": -0.06, "Au": -0.27}, "charges_of_unlike_sites_e": {"Pd1": 0.02, "Pd2": -0.18, "Pd3": 0.02, "Au1": -0.34, "Au2": -0.23}, "mean_basin_volumes_Å3": {"Zr": 12.2, "Pd": 15.7, "Au": 18.0}}, "ground_state": {"method": "r²SCAN", "program": "our DFT code", "energy_above_hull_meV_per_atom": 42, "magnetic_order": "none"}, "run_times": {"this_property": ["Our DFT code, r²SCAN single point with Bader charges (12 atoms, 432 k-points): 84 s on 4 vCPUs (Intel Xeon)."]}}